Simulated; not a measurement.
{"formula": "BaCuPu2N4", "space_group": "Cmcm", "property": "band gap", "method": {"name": "HSE06, without phonons or spin–orbit coupling", "program": "dft"}, "notes": ["HSE06 exaggerates a metal's splitting of the spins, and can make a half-metal of one that really has no such gap, or no moments.", "The calculation keeps the crystal's symmetry, so it could miss a gap that needs orbitals or charges to order, or atoms to pair.", "The remaining notes are on the crystal's structure and ground state.", "A partly filled 5f shell has several states in r²SCAN, and a calculation can end in one that is up to 0.1 eV per atom above the lowest, with another gap and another ranking of the magnetic orders. In our tests, r²SCAN's volumes for metals with moments on plutonium ran from 6% too small to 10% too large.", "The ground state's moments on plutonium are the spins alone, without the orbital moments that spin–orbit coupling brings. The real moments on plutonium, and their order, may be quite different, and in many such metals they vanish.", "DFT can miss strong correlation in the 5f bands of plutonium, so the real states at the Fermi level may be quite different.", "r²SCAN can give a metal moments that are too large, or that the real one lacks, and can choose the wrong order."], "caution": "Some of these results are doubtful; see the notes after them.", "values": {"band_gap_eV": 0.0, "gap_of_one_spin_eV": 2.39}, "structure": {"cell": {"a": 3.56, "b": 11.803, "c": 11.585}, "sites": [["Ba", "4c", 0, 0.097, 0.25], ["Cu", "4c", 0, 0.8277, 0.25], ["Pu", "8f", 0, 0.3662, 0.0562], ["N", "4a", 0, 0, 0], ["N", "4c", 0, 0.4162, 0.25], ["N", "8f", 0, 0.2528, 0.5996]], "relaxed_in": "r²SCAN", "starting_structure": "a calculated one from the Alexandria database"}, "ground_state": {"method": "r²SCAN", "program": "dft", "energy_above_hull_meV_per_atom": 0, "band_gap_eV": 0.0, "band_gap_with_spin_orbit_eV": 0.0, "magnetic_order": "ferromagnetic"}, "notes_on_the_results": {"notes": ["The valence and conduction bands overlap, by at least 0.08 eV.", "It is a half-metal in HSE06: the minority spin has a gap of 2.39 eV, with the Fermi level about 0.9 eV above the gap's lower edge.", "HSE06's state is the lower of two that were found with the d or f orbitals filled differently, by 13 meV per atom.", "In r²SCAN it is a half-metal too.", "The remaining notes are on the crystal's structure and ground state.", "The ground state's bands, in r²SCAN, touch or overlap only slightly, and that functional can close a real gap.", "Spin–orbit coupling takes the ground state's density of states at the Fermi level from 0.18 to 0.29 per eV per atom."], "on_the_method": {"known_error": "In our tests HSE06 and r²SCAN disagreed on which magnets are half-metals, as on Co₂MnSi and Co₂FeSi, and we have no test of one spin's gap against measurement."}}, "run_times": {"this_property": ["HSE06 single point with band energies (16 atoms, 96 k-points, bands at 12 k-points, spin-polarised): 27 min on 16 vCPUs (Intel Xeon).", "HSE06 single point with band energies (16 atoms, 96 k-points, bands at 12 k-points, spin-polarised): 14 min on 32 vCPUs (Intel Xeon).", "PBEsol+U single point, 3 runs (16 atoms, 12 k-points, spin-polarised): 22 to 38 s each on 4 vCPUs (Intel Xeon), summing to 97 s.", "PBEsol+U search for the lowest filling of the orbitals (16 atoms, 12 k-points, spin-polarised, light settings): 2.0 min on 4 vCPUs (Intel Xeon).", "HSE06 single point with band energies, with its SCF unconverged, 4 runs (16 atoms, 96 k-points, bands at 12 k-points, spin-polarised): 3.0 to 5.6 min each on 32 vCPUs (Intel Xeon), summing to 16 min.", "Together these used 23 vCPU-hours."]}}